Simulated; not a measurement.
{"formula": "Ti3Te2Se2", "space_group": "C2/m", "property": "random alloy", "of": {"alloy": "Ti3(Te1-xSex)4", "x": 0.5}, "method": {"name": "r²SCAN+rVV10 on a special quasirandom cell of 63 atoms, at 0 K and without the entropy of mixing", "program": "The DFT code, and icet 4.0 for the arrangement", "known_error": "We have no test on such alloys, and in our tests on eight alloys of two metals, the mixing energy missed the measured or fitted one by 17 meV per atom on average, and by 48 in Cu–Au."}, "notes": ["In our tests on small cells of metals, the k-points left errors of up to 4 meV per atom in the mixing energy. That couldn't be checked here, and the error may be larger.", "In our tests on metals, r²SCAN made strong magnets' moments 14% too large on average, and gave moments to many that have no magnetic order, which can also shift a mixing energy.", "Without a U, r²SCAN's gap in a compound with moments on an open d shell can be several times too narrow, or missing.", "In so small a cell the nearest of the shared sites are filled in an ordered way, and not at random.", "The distances are means over each shared site's 4 or 5 nearest atoms.", "Te is spread evenly over 2 kinds of site, though real atoms may prefer one.", "The formation energy is relative to ω-Ti (lower in r²SCAN+rVV10 than its usual form), trigonal Se and trigonal Te."], "structure": {"cell": {"a": 14.049, "b": 3.727, "c": 6.744, "beta": 118.01}, "sites": [["Ti", "2a", 0, 0, 0], ["Ti", "4i", 0.251, 0, 0.298], [{"Te": 0.5, "Se": 0.5}, "4i", 0.1105, 0, 0.4515], [{"Te": 0.5, "Se": 0.5}, "4i", 0.3643, 0, 0.0296]], "relaxed_in": "r²SCAN+rVV10", "starting_structure": "one between the relaxed Ti3Te4 and Ti3Se4, both begun in the structure of Ti3Te4, which is a calculated one from the Materials Project"}, "values": {"mixing_energy_meV_per_atom": 25.2, "interaction_parameter_eV_per_shared_site": 0.176, "formation_energy_eV_per_atom": -1.099, "net_spin_moment_μB_per_atom": 0.11, "mean_sizes_of_spin_moments_in_atomic_spheres_μB": {"Ti": 0.77}, "density_g_per_cm3": 5.93, "volume_Å3_per_atom": 22.27, "volume_above_vegards_law_percent": 0.6, "mean_nearest_neighbour_distances_Å": {"Ti–Te": 2.8, "Ti–Se": 2.66}}, "ground_state": {"method": "r²SCAN+rVV10", "program": "dft", "energy_above_hull_meV_per_atom": 32}, "notes_on_the_results": {"notes": ["Among measured and predicted phases the hull is of Ti3Te2Se2 (C2/m), and lies 7 meV per atom below the end members in this structure, from which the mixing energy is taken.", "The cell's spins were started in the ferrimagnetic order that was found for Ti3Te4. Another cell, which was started in Ti3Se4's order, gave a mixing energy of 25.6 meV per atom, at x = 0.5. No other start was tried, so a lower state may exist, and a real alloy's spins may be disordered. The mixing energy is taken from each end member's own lowest state, which for Ti3Se4 is antiferromagnetic.", "Of its spins, 9 of the 27 on Ti ended against the net moment, and none had turned over.", "The structure is the supercell's average, in Ti3Te4's symmetry, and the atoms lie up to 0.29 Å from its sites. A learned potential took the relaxation's first steps, and DFT finished it.", "The crystal lies 32 meV per atom above another structure of this formula, one from the Materials Project in space group C2/m. That structure has a formation energy of −1.131 eV per atom and 22.3 Å³ per atom, and is listed with 7 atoms in its primitive cell. On its own mesh of k-points, that structure's gap is zero in r²SCAN+rVV10 (a full calculation may find another magnetic order, and a gap that differs by about 1 eV)."]}, "run_times": {"this_property": ["r²SCAN+rVV10 single point (7 atoms, 48 k-points, spin-polarised): 3.8 min on 4 vCPUs (Intel Xeon).", "r²SCAN+rVV10 single point, 3 runs (spin-polarised, light settings): from 54 s (7 atoms, 240 k-points) to 4.0 min (14 atoms, 180 k-points) on 16 vCPUs (AMD EPYC), summing to 7.2 min.", "r²SCAN+rVV10 relaxation, 3 runs (spin-polarised): from 45 s (7 atoms, 240 k-points, 9 steps) to 46 s (14 atoms, 135 k-points, 11 steps) on 16 vCPUs (AMD EPYC), summing to 2.3 min.", "r²SCAN+rVV10 single point (7 atoms, 240 k-points, light settings): 10 s on 4 vCPUs (AMD EPYC).", "r²SCAN+rVV10 single point, 16 runs (spin-polarised): from 11 s (7 atoms, 240 k-points, light settings) to 42 s (7 atoms, 640 k-points) on 16 vCPUs (AMD EPYC), summing to 5.3 min.", "r²SCAN+rVV10 single point with band energies (7 atoms, 640 k-points, bands at 372 k-points, spin-polarised): 40 s on 16 vCPUs (AMD EPYC).", "r²SCAN+rVV10 single point with density of states (7 atoms, 135 k-points, 1,080-point k-mesh for the density of states, spin-polarised): 14 s on 16 vCPUs (AMD EPYC).", "r²SCAN+rVV10+SOC single point with density of states (7 atoms, 135 k-points, 1,080-point k-mesh for the density of states): 6.5 min on 16 vCPUs (AMD EPYC).", "The learned potential PET-MAD, first guess at the structure, which DFT may not use (7 atoms): 11 s on 4 vCPUs (Intel Xeon).", "r²SCAN+rVV10 single point, 2 runs (7 atoms): 15 s (64 k-points, spin-polarised) and 17 s (384 k-points, light settings) on 4 vCPUs (Intel Xeon).", "r²SCAN+rVV10 single point, 25 runs (spin-polarised): from 9 s (7 atoms, 384 k-points, light settings) to 21 min (63 atoms, 80 k-points) on 16 vCPUs, summing to 40 min.", "r²SCAN+rVV10 relaxation, 5 runs (spin-polarised): from 21 s (7 atoms, 288 k-points, 7 steps) to 9.2 min (63 atoms, 32 k-points, 7 steps) on 16 vCPUs, summing to 16 min.", "r²SCAN+rVV10 single point with band energies (14 atoms, 384 k-points, bands at 236 k-points, spin-polarised): 86 s on 16 vCPUs (Intel Xeon).", "The learned potential PET-OMat, relaxations of the shaken end members, with the choice of their supercell, 2 runs: 47 s (63 atoms) and 47 s (56 atoms) on 4 vCPUs (AMD EPYC).", "icet and the learned potential PET-OMat, search for a special quasirandom structure, and its relaxation to start DFT from, 2 runs: 81 s (63 atoms) and 89 s (56 atoms) on 4 vCPUs (AMD EPYC).", "r²SCAN+rVV10 relaxation, unconverged (56 atoms, 36 k-points, spin-polarised, 6 steps): 6.9 min on 16 vCPUs (AMD EPYC).", "Together these used 24 vCPU-hours.", "Of these, the runs added for a random alloy's supercell (methods run: r²SCAN+rVV10, a learned potential) used 22 vCPU-hours.", "A calculation may also rest on runs that weren't added for it.", "Its runs, timed or not, include those on its pure end members."]}}